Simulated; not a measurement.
{"formula": "YAg(CO3)2", "space_group": "C2/c", "property": "Seebeck coefficient against doping and temperature", "of": {"carriers": "holes"}, "method": {"name": "Boltzmann equation at a constant relaxation time, on HSE06's bands with spin–orbit coupling, as our own script fitted them to its levels and r²SCAN's", "program": "The DFT code and BoltzTraP2 26.3.1", "known_error": "In our only tests with gaps over 1 eV in r²SCAN, on three oxides and TiCoSb, whose gaps reach 2.2 eV, it fell short of all 14 measured coefficients, typically by a third."}, "notes": ["BoltzTraP2 interpolated the bands from 116 k-points that symmetry leaves distinct, and misses further points near the edges by about 1 meV.", "Each mass is that of one parabolic band with as many holes and the same conductivity or Seebeck coefficient.", "The values without an axis are for grains of all orientations side by side. In so low a symmetry the axes are the conductivity's principal ones, which are found anew at each doping and temperature.", "While one sign of carrier conducts, the coefficient depends on how the relaxation time changes with energy, and not on its length. The second set of values has scattering in proportion to the density of states, which in doped crystals missed measurements by more, nearly always falling short, and sometimes had the wrong sign.", "Doping only moves the Fermi level in the static crystal's bands, which is crude at 10²¹ per cm³. Phonon drag and polarons are left out, and whether the crystal can be so doped or so heated isn't calculated.", "The remaining notes are on the crystal's structure and ground state.", "r²SCAN puts Cu's and Ag's filled d levels too high, so such a compound's gap is typically 0.8 to 1.5 eV too narrow, and can close."], "caution": "Some of these results are doubtful; see the notes after them.", "structure": {"cell": {"a": 9.583, "b": 8.234, "c": 7.195, "beta": 119.97}, "sites": [["Ag", "4e", 0, 0.0704, 0.25], ["Y", "4e", 0, 0.5873, 0.25], ["C", "8f", 0.239, 0.3642, 0.2792], ["O", "8f", 0.0932, 0.3753, 0.1169], ["O", "8f", 0.1537, 0.2151, 0.7327], ["O", "8f", 0.2364, 0.0565, 0.5526]], "relaxed_in": "r²SCAN", "starting_structure": "a calculated one from the Alexandria database"}, "values": {"net_doping_per_cm3": [1e+18, 1e+19, 1e+20, 1e+21], "seebeck_coefficient_microvolt_per_K": {"300 K": [798, 599, 401, 204], "600 K": [836, 637, 438, 238], "900 K": [844, 646, 447, 245]}, "seebeck_coefficient_with_scattering_by_density_of_states_microvolt_per_K": {"300 K": [774, 576, 379, 192], "600 K": [872, 674, 476, 281], "900 K": [891, 693, 494, 295]}, "seebeck_coefficient_by_axis_microvolt_per_K": {"best conducting": {"300 K": [778, 580, 381, 184], "600 K": [837, 639, 441, 244], "900 K": [853, 655, 456, 255]}, "second": {"300 K": [813, 615, 417, 220], "600 K": [831, 632, 433, 228], "900 K": [832, 633, 434, 232]}, "third": {"300 K": [818, 620, 421, 220], "600 K": [839, 641, 442, 240], "900 K": [844, 646, 447, 244]}}, "conductivity_over_relaxation_time_1e18_per_ohm_m_s": {"300 K": [0.0017, 0.017, 0.17, 1.6], "600 K": [0.0011, 0.011, 0.11, 1.0], "900 K": [0.00081, 0.0081, 0.081, 0.77]}, "conductivity_over_relaxation_time_by_axis_1e18_per_ohm_m_s": {"best conducting": {"300 K": [0.0025, 0.025, 0.24, 2.1], "600 K": [0.0014, 0.014, 0.14, 1.3], "900 K": [0.0011, 0.011, 0.11, 1.0]}, "second": {"300 K": [0.0016, 0.016, 0.16, 1.5], "600 K": [0.0011, 0.011, 0.11, 1.0], "900 K": [0.00079, 0.0079, 0.078, 0.73]}, "third": {"300 K": [0.0011, 0.011, 0.11, 1.1], "600 K": [0.00076, 0.0076, 0.076, 0.73], "900 K": [0.00057, 0.0057, 0.057, 0.54]}}, "fermi_level_below_the_valence_band_top_eV": {"300 K": [-0.19, -0.13, -0.07, -0.01], "600 K": [-0.43, -0.31, -0.19, -0.07], "900 K": [-0.68, -0.5, -0.32, -0.13]}, "conductivity_mass_in_electron_masses": {"300 K": [16, 16, 16, 18], "600 K": [26, 26, 26, 27], "900 K": [35, 35, 35, 37]}, "seebeck_mass_in_electron_masses": {"300 K": [11, 11, 10, 9.9], "600 K": [7.1, 7.1, 7.0, 6.6], "900 K": [5.0, 5.0, 5.0, 4.7]}, "highest_power_factor_over_relaxation_time_1e10_W_per_m_K2_s": {"300 K": 6.5, "600 K": 5.8, "900 K": 4.6}, "doping_at_that_power_factor_per_cm3": {"300 K": 1e+21, "600 K": 1e+21, "900 K": 1e+21}, "seebeck_coefficient_at_that_power_factor_microvolt_per_K": {"300 K": 204, "600 K": 238, "900 K": 245}, "gap_of_these_bands_eV": 4.92}, "ground_state": {"method": "r²SCAN", "program": "dft", "energy_above_hull_meV_per_atom": 9, "magnetic_order": "none"}, "notes_on_the_results": {"notes": ["The holes are so heavy that they may hop rather than move in bands, which the calculation assumes.", "The bands are r²SCAN's, corrected by a fit to HSE06's own levels at 38 k-points. Near the edges the fit misses a point that is left out of it by about 1 meV, on average.", "The bands have a gap of 4.92 eV, against a gap of 3.60 eV in r²SCAN with spin–orbit coupling.", "Within 0.3 eV of their top, the valence bands have maxima at a point near k = (0.13, 0, 0.18) (2 valleys) and at the zone-boundary point k = (0, 0, 0.5) (one valley, 0.06 eV lower). Here k is in the reciprocal axes of the conventional cell. Valleys with a barrier of under 15 meV between them count as one.", "The highest power factor is sought among the dopings of 10¹⁷ to 10²¹ per cm³ that give the coefficient the carriers' own sign, and leave the Fermi level within 0.5 eV of the gap. At 300, 600 and 900 K it is still rising at one of those limits."]}, "run_times": {"this_property": ["r²SCAN+SOC single point with band energies, 5 runs (20 atoms, 36 k-points): from 9 s (bands at 6 k-points) to 40 s (bands at 74 k-points) on 16 vCPUs (AMD EPYC), summing to 1.7 min.", "Gaussian-process model of a hybrid's correction to the bands, 3 runs: 1 to 2 s each on 4 vCPUs (AMD EPYC), summing to 4 s.", "HSE06+SOC single point with band energies, 2 runs (20 atoms, 18 k-points, light settings): 82 s (bands at 12 k-points) and 2.1 min (bands at 18 k-points) on 16 vCPUs (AMD EPYC).", "BoltzTraP2, band interpolation and Boltzmann transport (20 atoms, 9 bands, 116 irreducible k-points): 5 s on 4 vCPUs (AMD EPYC).", "BoltzTraP2, band interpolation and search for valleys (20 atoms, 9 bands, 116 irreducible k-points): 3 s on 4 vCPUs (AMD EPYC).", "Together these used 83 vCPU-minutes."]}}